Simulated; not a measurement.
{"material": "amorphous Ta₅₇Hf₄₃ oxide", "family": "amorphous high-κ oxides", "design": {"base": "Ta", "second": "Hf", "second_percent": 43, "third": null, "third_percent": 0, "fourth": null, "fourth_percent": 0, "nitrogen": 0}, "nominal_atomic_percent": {"Hf": 13.09, "O": 69.56, "Ta": 17.35}, "method": "One cell of this glass, which learned potentials quenched from the melt and DFT then relaxed. One cell's values scatter about the glass's. Springs kept the hot anions from pairing. So fast a quench leaves more disorder than a real glass has, and the composition may really crystallise or unmix. VASP then calculated the cells in r²SCAN+rVV10 at one k-point, without spin. A cell counts as relaxed if no force is over 0.15 eV/Å. A learned potential proposes how the ions follow a strain or a field, and directions in which it slides are pinned. That can leave one cell's modulus a fifth too high. The moduli are Voigt's averages, an upper bound. Neighbours are counted within 1.32 times the cation's usual distance to its three nearest anions, and their means are over the cations. The mean bond length averages each kind of bond's median. The formation energy is from the elements' crystals and molecules, whose runs had their own cutoff and k-meshes, with no correction. The electrons' responses are plain r²SCAN's. The spectrum is of independent electrons on a finer mesh, with the empty bands raised by HSE06's shift. Tauc's line is fitted where α is 30,000 to 200,000 per cm, and no gap is given where it ends well below the cells' lowest transitions. The index is at 633 nm, from ε∞ in a finite field, with that spectrum's dispersion.", "check_against_measurements": {"summary": "Against measurements on dense films and bulk glasses of oxides and oxynitrides, this method's mean error, and its root-mean-square error in a change, were: density 1% low and 5% (45 cases); Young's modulus 18% low and 21% (29 cases); index 1% high and 3% (34 cases); dielectric constant κ 3% low and 37% (76 cases); Tauc gap 13% low and 23% (31 cases, and 1 with no value). Over amorphous materials of all sorts, they were 1% high and 2% for 50 bond lengths, and 1% high and 13% for 53 coordination numbers. No formation energy or thermal conductivity was compared.", "properties": {"density": {"bar": "met", "least_change_taken_as_resolved": "12%"}, "Young's modulus": {"bar": "missed, with an error in a change of 21% (23% among films), against a bar of 11% and 64% for predicting no change", "least_change_taken_as_resolved": "26%"}, "refractive index": {"bar": "missed, with an error in a change of 4.1% among films, against a bar of 3.5% and 19% for predicting no change", "least_change_taken_as_resolved": "7%"}, "dielectric constant κ": {"bar": "missed, with an error in a change of 37% (45% among films), against a bar of 15% and 90% for predicting no change", "least_change_taken_as_resolved": "57%"}, "Tauc gap": {"bar": "missed, with an error in a change of 23%, against a bar of 9% and 39% for predicting no change", "least_change_taken_as_resolved": "26%"}, "mean bond length": {"bar": "missed, with an error in a change of 2.7% among films, against a bar of 2% and 22% for predicting no change", "least_change_taken_as_resolved": "4%"}, "mean coordination number": {"bar": "missed, with an error in a change of 13% (15% among films), against a bar of 10% and 69% for predicting no change", "least_change_taken_as_resolved": "17%"}}}, "atoms_in_the_cell": {"Hf": 13, "O": 71, "Ta": 18}, "density_g_per_cm3": 8.326, "youngs_modulus_gpa": 133.488, "mean_coordination": 6.161, "mean_bond_length_angstrom": 2.032, "formation_energy_ev_per_atom": -3.297, "static_dielectric_constant": 17.003, "refractive_index": 2.096, "tauc_gap_ev": 4.664, "bulk_modulus_gpa": 112.683, "shear_modulus_gpa": 51.241, "electronic_dielectric_constant": 4.232, "hse06_gap_between_levels_at_gamma_ev": 4.787, "failures": [], "structure_from_the_learned_potential": {"cubic_cell_side_angstrom": 11.076, "positions_angstrom": {"Hf": [[3.378, 7.3, 10.276], [9.938, 3.013, 3.93], [4.271, 1.06, 5.172], [1.982, 3.621, 4.639], [1.077, 5.765, 2.087], [8.452, 10.064, 5.895], [3.065, 9.097, 2.411], [1.835, 6.382, 6.646], [9.403, 8.925, 11.06], [6.626, 3.144, 2.606], [3.228, 10.536, 10.485], [0.514, 0.688, 6.401], [4.24, 6.259, 3.533]], "O": [[1.514, 0.46, 10.256], [4.47, 10.169, 6.029], [8.389, 0.775, 7.059], [4.614, 10.978, 3.466], [2.494, 0.544, 6.124], [5.854, 2.279, 4.43], [7.904, 3.423, 4.161], [7.719, 0.489, 4.689], [9.338, 2.964, 5.918], [8.735, 3.557, 1.851], [10.346, 7.474, 10.048], [4.599, 2.777, 8.73], [9.16, 10.762, 1.1], [8.925, 5.266, 7.086], [2.668, 7.052, 2.407], [0.487, 2.087, 4.885], [0.462, 7.58, 5.501], [10.686, 5.183, 0.695], [1.457, 9.605, 3.526], [3.297, 5.179, 7.409], [8.283, 7.801, 1.177], [9.804, 2.073, 10.667], [4.684, 2.117, 1.982], [5.611, 7.098, 2.073], [7.538, 9.328, 10.398], [7.757, 6.841, 8.84], [11.035, 7.316, 2.806], [10.796, 1.92, 7.841], [7.256, 1.383, 9.469], [4.762, 9.558, 1.11], [2.623, 8.741, 0.376], [5.747, 1.392, 6.777], [0.265, 4.368, 3.438], [9.856, 10.861, 9.648], [0.686, 1.673, 1.49], [8.694, 3.237, 8.438], [6.167, 3.593, 0.579], [0.143, 5.933, 7.773], [3.001, 8.115, 6.513], [5.709, 5.2, 8.492], [9.174, 9.396, 3.771], [0.145, 9.72, 0.615], [8.276, 9.119, 7.629], [5.25, 6.43, 5.218], [8.101, 4.79, 10.33], [7.032, 1.216, 2.09], [6.832, 9.906, 2.132], [4.209, 5.583, 10.98], [4.202, 8.355, 3.913], [10.473, 10.293, 5.608], [4.993, 0.56, 10.752], [6.648, 3.819, 6.72], [1.726, 6.191, 0.113], [3.076, 2.833, 0.19], [3.687, 3.082, 5.839], [10.769, 4.279, 9.436], [6.889, 8.903, 5.258], [3.002, 0.146, 1.481], [3.618, 0.309, 8.563], [5.519, 7.834, 10.357], [6.007, 10.3, 8.418], [2.01, 6.869, 8.845], [9.662, 1.251, 3.111], [5.533, 7.886, 7.503], [2.796, 1.898, 3.741], [2.593, 5.599, 4.736], [3.397, 9.04, 9.071], [0.851, 4.231, 6.259], [2.537, 4.104, 2.328], [5.106, 4.586, 2.706], [1.144, 10.153, 7.597]], "Ta": [[10.356, 4.065, 7.419], [8.437, 10.957, 2.814], [5.332, 0.254, 1.775], [0.427, 6.092, 9.74], [11.014, 0.423, 0.133], [9.424, 3.896, 0.154], [6.845, 8.547, 8.723], [2.938, 9.889, 7.341], [11.044, 8.653, 4.115], [4.673, 3.965, 7.333], [7.341, 2.278, 5.743], [6.439, 8.28, 0.972], [4.423, 4.062, 0.864], [9.027, 1.329, 8.803], [2.511, 2.016, 1.841], [5.199, 8.301, 5.674], [7.557, 5.029, 8.447], [5.48, 0.951, 8.82]]}}, "structure_relaxed_by_dft": {"cubic_cell_side_angstrom": 11.022, "positions_angstrom": {"Hf": [[3.375, 7.259, 10.203], [9.887, 3.016, 3.879], [4.251, 1.045, 5.122], [1.983, 3.597, 4.607], [1.077, 5.752, 2.072], [8.407, 9.996, 5.881], [3.054, 9.056, 2.399], [1.807, 6.349, 6.608], [9.378, 8.877, 11.021], [6.606, 3.134, 2.593], [3.206, 10.479, 10.439], [0.506, 0.695, 6.36], [4.229, 6.213, 3.522]], "O": [[1.488, 0.448, 10.214], [4.468, 10.13, 6.008], [8.332, 0.774, 7.021], [4.554, 10.887, 3.434], [2.482, 0.546, 6.098], [5.829, 2.259, 4.397], [7.864, 3.438, 4.155], [7.654, 0.466, 4.669], [9.293, 2.926, 5.884], [8.711, 3.539, 1.85], [10.308, 7.448, 9.989], [4.566, 2.8, 8.736], [9.105, 10.731, 1.092], [8.877, 5.238, 7.015], [2.675, 7.009, 2.387], [0.489, 2.09, 4.842], [0.429, 7.536, 5.482], [10.643, 5.173, 0.673], [1.466, 9.569, 3.534], [3.273, 5.154, 7.36], [8.267, 7.741, 1.187], [9.751, 2.054, 10.619], [4.65, 2.11, 1.963], [5.58, 7.044, 2.065], [7.499, 9.294, 10.383], [7.747, 6.828, 8.8], [10.984, 7.298, 2.76], [10.742, 1.913, 7.812], [7.216, 1.388, 9.444], [4.734, 9.496, 1.076], [2.607, 8.69, 0.367], [5.703, 1.419, 6.766], [0.262, 4.379, 3.419], [9.809, 10.788, 9.615], [0.651, 1.697, 1.506], [8.648, 3.227, 8.41], [6.174, 3.54, 0.555], [0.125, 5.894, 7.741], [2.987, 8.079, 6.455], [5.673, 5.217, 8.43], [9.116, 9.326, 3.75], [0.151, 9.663, 0.689], [8.266, 9.099, 7.629], [5.231, 6.357, 5.216], [8.04, 4.795, 10.29], [6.998, 1.208, 2.081], [6.782, 9.842, 2.136], [4.225, 5.534, 10.867], [4.193, 8.298, 3.899], [10.422, 10.253, 5.562], [4.965, 0.572, 10.715], [6.625, 3.812, 6.688], [1.759, 6.148, 0.106], [3.051, 2.808, 0.157], [3.667, 3.06, 5.803], [10.714, 4.239, 9.395], [6.856, 8.843, 5.24], [2.975, 0.132, 1.465], [3.587, 0.328, 8.533], [5.5, 7.787, 10.293], [5.969, 10.26, 8.39], [1.996, 6.845, 8.782], [9.614, 1.23, 3.126], [5.492, 7.845, 7.488], [2.795, 1.873, 3.717], [2.573, 5.581, 4.701], [3.396, 8.998, 9.013], [0.857, 4.214, 6.225], [2.524, 4.068, 2.311], [5.085, 4.552, 2.669], [1.115, 10.107, 7.565]], "Ta": [[10.306, 4.044, 7.379], [8.376, 10.892, 2.812], [5.302, 0.248, 1.748], [0.435, 6.055, 9.704], [10.946, 0.422, 0.174], [9.373, 3.884, 0.132], [6.803, 8.523, 8.699], [2.917, 9.85, 7.298], [10.983, 8.619, 4.092], [4.656, 3.949, 7.294], [7.324, 2.263, 5.716], [6.423, 8.224, 0.965], [4.422, 4.02, 0.819], [8.982, 1.312, 8.777], [2.494, 2.012, 1.818], [5.161, 8.239, 5.654], [7.521, 5.025, 8.393], [5.438, 0.98, 8.78]]}}, "run_times": ["melt and quench on the learned potential PET-MAD-S 1.6 (with VASP's single points, to correct its pressure), 3 runs (102 atoms): 6,448 to 11,644 s each on 4 vCPUs (AMD EPYC).", "r²SCAN+rVV10 relaxation in VASP, 6 runs (98 to 102 atoms): 469 to 3,052 s each on 16 vCPUs (AMD EPYC, Intel Xeon).", "r²SCAN response to a field in VASP, 4 runs (98 to 102 atoms): 1,557 to 2,484 s each on 16 vCPUs (AMD EPYC, Intel Xeon).", "r²SCAN response to a field in VASP (again, by damped steps, as the Born charges had missed their sum rule) (102 atoms): 4,339 s on 16 vCPUs (AMD EPYC).", "r²SCAN+rVV10 force constants in VASP, 4 runs (98 to 102 atoms): 598 to 885 s each on 16 vCPUs (AMD EPYC, Intel Xeon).", "r²SCAN+rVV10 elastic constants in VASP, 6 runs (98 to 102 atoms): 880 to 1,564 s each on 16 vCPUs (AMD EPYC).", "HSE06 levels in VASP, 4 runs (98 to 102 atoms): 168 to 384 s each on 16 vCPUs (AMD EPYC, Intel Xeon).", "r²SCAN optical spectrum in VASP, 4 runs (98 to 102 atoms): 570 to 826 s each on 16 vCPUs (AMD EPYC, Intel Xeon).", "melt and quench on the learned potential PET-MAD-S 1.6, 3 runs (98 to 102 atoms): 4,179 to 4,637 s each on 4 vCPUs (Intel Xeon)."]}